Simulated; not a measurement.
{"formula": "In2O3", "space_group": "Ia-3", "property": "point defect", "of": {"defect": "Mg on In's site", "site": ["In", "24d", 0.2839, 0, 0.25]}, "method": {"name": "DD-RSH-CAM supercell at one k-point, with the atoms relaxed from where r²SCAN left them after a search in PBEsol, and corrected for its size, with r²SCAN's changes of energy in a larger supercell of 160 atoms", "program": "VASP 6.6.1, with our DFT code for the band gap and the permittivities, and pydefect 0.10.1 for the correction", "known_error": "Four deep acceptors' levels were 0.4 to 1.2 eV deeper than measured; those tests had no larger supercell and no relaxation in the hybrid."}, "notes": ["This Mg has no valence electron left to give once the defect's charge is −1, so at +1 the further holes are on the host's atoms, some of which may have formed a new bond. Only the nearest neighbours are listed, so longer bonds may be left out. An element's sites are numbered in the order in which the structure lists them.", "In our tests on nine oxides of Zn, Cd or main-group metals, DD-RSH-CAM's gap was always wider than the measured one, by 0.7 eV on average. So this gap may be too wide, and levels may lie nearer one edge or both than is given.", "The remaining notes are on the crystal's structure and ground state.", "The gap of an oxide of Zn, Cd, In or tetravalent Sn in r²SCAN is often half the real one."], "caution": "Some of these results are doubtful; see the notes after them.", "values": {"host_band_gap_eV": 3.7, "stable_charges": null, "transition_levels": [{"charges": "+2/+1", "above_valence_band_eV": null, "below_conduction_band_eV": null}, {"charges": "+1/-1", "above_valence_band_eV": null, "below_conduction_band_eV": null}]}, "structure": {"cell": {"a": 10.158}, "sites": [["In", "8a", 0, 0, 0], ["In", "24d", 0.2839, 0, 0.25], ["O", "48e", 0.0954, 0.1402, 0.6321]], "relaxed_in": "r²SCAN", "starting_structure": "a measured one from the Crystallography Open Database"}, "ground_state": {"method": "r²SCAN", "program": "our DFT code", "energy_above_hull_meV_per_atom": 0, "magnetic_order": "none"}, "notes_on_the_results": {"notes": ["Charges from +3 to −1 were calculated, in a supercell of 80 atoms whose images lie 10.2 Å apart. There, at one mean-value k-point, away from Γ, VASP relaxed 49 defect structures with PBEsol, and then, with r²SCAN, the best at each charge that the defect held. A relaxation stops, often at its first step in the second functional, once it is predicted to gain under 4 meV more in the first or 8 meV in the second, and that gain is counted. One that runs out of steps may have up to 50 meV left. The size correction (after Kumagai and Oba) uses a static permittivity of 10.5. Each of two sites of In had its own search through the charges. The numbers here are for the site In2, on which the defect costs least in r²SCAN, to within 0.05 eV, at a charge of +1.", "VASP then relaxed the perfect cell and six of the defect's structures in DD-RSH-CAM, on the same lattice. The perfect cell's atoms moved by up to 0.02 Å, which gained 0.05 eV, and the defect's structures were given the same moves beforehand. The valence-band top is the perfect cell's highest level, moved by r²SCAN's step from its k-point to the true top. The gap of 3.70 eV is DD-RSH-CAM's by our DFT code on r²SCAN's structure, plus the 0.01 eV by which relaxing widened it at the cell's k-point. DD-RSH-CAM's share of exact exchange falls from 100% at short range to 23% at long range, which is the inverse of the crystal's electronic permittivity, and is half way between at 0.3 Å.", "The study in r²SCAN has these doubts. At a charge of +1, but for the move of the valence-band top to HSE06's, holes are bound hardly more deeply than in the perfect crystal, if at all, and may lie on the host. So that charge isn't counted. The charge 0 misses being stable by 0.12 eV. But its hole is taken to move with the valence-band top from r²SCAN to HSE06, which adds 0.72 eV, while those at +1 aren't, in much the same structure. So it may be stable, and its energy and levels aren't settled. Whether a charge more positive than 0 is stable isn't known, since that turns on an energy that this method can't give. The hybrid started only from its structures, so a level beside a charge of +1 isn't settled here either.", "With r²SCAN, VASP also relaxed the states that are stable or nearly so in a larger supercell, of 160 atoms whose images lie 14.4 Å apart, and corrected them likewise. That changed their energies by −0.01 eV at +1, +0.01 eV at 0 and +0.01 eV at −1. DD-RSH-CAM wasn't run in that cell, and its energies at those charges are given the same changes.", "As the Fermi level rises through the gap, the defect's charge seems to go from +2 to +1, then −1. (+2/+1) isn't settled, and came out 1.13 eV above the valence-band top and 2.57 eV below the conduction-band bottom. (+1/−1) isn't settled, and came out 2.08 eV above the valence-band top and 1.61 eV below the conduction-band bottom. It takes more than one electron at once (negative U), and there the charge 0 lies 0.19 eV higher.", "Counting from the valence-band top, the study from r²SCAN's energies, in HSE06's gap of 2.6 eV, has (+1/−1) at 1.11 eV. That puts (+1/−1) 1.49 eV below HSE06's conduction-band bottom. Not all of that study's levels are settled.", "At a charge of −1, it has 6 O at 2.10 to 2.21 Å, where In had 6 O at 2.14 to 2.21 Å. At a charge of +1, it has 6 O at 2.05 to 2.17 Å, where In had 6 O at 2.14 to 2.21 Å, and 2 O atoms have moved 0.8 Å off their sites. At a charge of +2, with one unpaired electron and 81% of the atoms' spin on one O, it has 6 O at 2.04 to 2.20 Å, where In had 6 O at 2.14 to 2.21 Å, and 2 O atoms have moved 0.8 Å off their sites.", "At a charge of +3 the run of a structure that isn't among the stable ones in r²SCAN didn't finish soundly, and is left out.", "The defect's own relaxation in DD-RSH-CAM gained 0.86 eV at +2, 0.11 eV at +1, 0.15 eV at 0 and 0.04 eV at −1.", "The following capture's numbers are only for information, and aren't settled, since one of its two states isn't counted as stable. At a charge of 0 the defect can capture an electron from the conduction-band bottom, which frees 1.80 eV. The atoms then move, by 3.2 amu^½ Å in mass-weighted distance, and give 1.57 eV to phonons, so the emission peaks at 0.23 eV. Of that relaxation, 0.30 eV is the correction for the cell's size, mostly for the ions' polarisation beyond it. The motion and its forces are only those within the cell. By the forces that set off that motion, the phonons' mean energy is 47 meV, and so the Huang–Rhys factor is 34. That makes the band 0.64 eV wide at half its height in the cold, and 0.75 eV at 300 K. The two states' parabolas cross 0.01 eV up, which is the classical barrier to capture without light. Any error in DD-RSH-CAM's gap passes into these energies. This capture is at the level (0/−1), 1.90 eV above the valence-band top and 1.80 eV below the conduction-band bottom. That isn't among the levels above, since the state at a charge of 0 misses being stable by 0.19 eV where it comes nearest. In that state, with one unpaired electron and 78% of the atoms' spin on one O, it has 6 O at 2.09 to 2.20 Å, where In had 6 O at 2.14 to 2.21 Å.", "The levels on the other site are only for information, and are from r²SCAN's energies in the first supercell, counted from HSE06's valence-band top. On In1 it costs 0.05 eV less in mid-gap, and has (+2/+1) at 0.28 eV; (+1/0) unsettled at 0.43 eV; (0/−1) at 0.87 eV."]}, "run_times": {"this_property": ["Our DFT code, r²SCAN DFPT permittivity and Born charges with their ground state (40 atoms, 3×3×3 k-mesh, 3×3×3 k-mesh for the density and further k-points of its own for the field's response): 66 s on 16 vCPUs (AMD EPYC).", "Our DFT code, RPA@r²SCAN dielectric matrix at one q-point with its ground state (40 atoms, 1 k-point, 2,186 empty bands, 100 eV screening cutoff): 75 s on 16 vCPUs (AMD EPYC).", "Our DFT code, DD-RSH-CAM single point (40 atoms, 3×3×3 k-mesh): 2.2 min on 16 vCPUs (AMD EPYC).", "Our DFT code, DD-RSH-CAM's screened stand-in single point with band energies (40 atoms, 3×3×3 k-mesh, bands at 4 k-points): 3.5 min on 32 vCPUs (AMD EPYC).", "Our DFT code, r²SCAN single point (40 atoms, 3×3×3 k-mesh): 7 s on 4 vCPUs (AMD EPYC).", "Our DFT code, HSE06 single point with band energies (40 atoms, 3×3×3 k-mesh, bands at 4 k-points): 1.7 min on 32 vCPUs (AMD EPYC).", "Our DFT code, r²SCAN single point with band energies (40 atoms, 32 k-points, bands at 4 k-points): 18 s on 4 vCPUs (AMD EPYC).", "Our DFT code, r²SCAN DFPT Γ-point phonons, permittivity and Born charges with their ground state (40 atoms, 3×3×3 k-mesh, 3×3×3 k-mesh for the density and further k-points of its own for the field's response): 2.6 min on 16 vCPUs (AMD EPYC).", "pydefect, finite-size charge corrections, 75 runs: 1 to 4 s each on 4 vCPUs, summing to 2.8 min.", "Its runs, timed or not, include those on the perfect crystal, and the semilocal search for the defect's structures."]}}